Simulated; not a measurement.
{"formula": "Sr2Pd4Ga3Ge", "space_group": "P-4m2", "property": "Bader charges", "method": {"name": "r²SCAN, with Bader's analysis of the density", "program": "our DFT code", "known_error": "In our tests on over 100 crystals, our DFT code's and VASP's mean charges of an element differed by 0.01 e in the median, and by about 0.3 e at most, in perchlorates, where our DFT code's match a calculation with all the electrons."}, "notes": ["Sites are numbered by element in the order of the structure's list, and are given only where an element's atoms differ by 0.05 e or more.", "A Bader charge is not an oxidation state: in a salt it's usually smaller, and in an alloy it also counts how the atoms share the space.", "Our own script averages the atoms' charges, and gives any maximum of the density on a bond between two like atoms of a non-metal or metalloid to those atoms.", "Electrons between the atoms, as in an electride, count as an atom's unless the density has a maximum there."], "structure": {"cell": {"a": 4.464, "c": 9.989}, "sites": [["Sr", "2g", 0, 0.5, 0.2485], ["Pd", "1a", 0, 0, 0], ["Pd", "1b", 0.5, 0.5, 0], ["Pd", "2g", 0, 0.5, 0.6256], ["Ga", "1c", 0.5, 0.5, 0.5], ["Ga", "2g", 0, 0.5, 0.8802], ["Ge", "1d", 0, 0, 0.5]], "relaxed_in": "r²SCAN", "starting_structure": "a calculated one from the Alexandria database"}, "values": {"mean_charges_e": {"Sr": 1.42, "Pd": -0.85, "Ga": 0.22, "Ge": -0.08}, "charges_of_unlike_sites_e": {"Pd1": -0.76, "Pd2": -0.76, "Pd3": -0.95}, "mean_basin_volumes_Å3": {"Sr": 18.3, "Pd": 22.9, "Ga": 17.0, "Ge": 19.6}}, "ground_state": {"method": "r²SCAN", "program": "our DFT code", "energy_above_hull_meV_per_atom": 44, "magnetic_order": "none"}, "run_times": {"this_property": ["Our DFT code, r²SCAN single point with Bader charges (10 atoms, 432 k-points): 50 s on 4 vCPUs (AMD EPYC)."]}}